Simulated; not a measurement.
{"formula": "Ni8AlGe2", "space_group": "C2/m", "property": "relaxed structure and formation energy", "method": {"name": "r²SCAN", "program": "dft", "known_error": "On alloys and other crystals with few anions or none in our tests, it missed measured formation enthalpies by 0.05 eV per atom and volumes by 1.5% on average. Its competing phases and elements may have used any of our builds. Put on one zero, their energies agreed within 0.13 meV per atom in nine of ten, but about one magnetic run in fifty ended in another state."}, "notes": ["A learned potential took the relaxation's first steps, and DFT finished it. No distortion of lower symmetry was looked for, except any that an order of spins or orbitals brings, so the crystal may be unstable against one.", "The hull is built from a list of measured and predicted phases of these elements, in the same method. Most of those were relaxed by a learned potential and then loosely by DFT, which in a few left the potential's cell as it was.", "In our tests the cohesive energies of 22 transition metals missed by 0.4 eV per atom on average, and a compound carries its elements' errors in proportion.", "The states at the Fermi level are averaged over about 0.1 eV.", "A label such as Ni1 counts that element's sites, in the structure's order.", "The formation energy is relative to ferromagnetic fcc Ni, fcc Al and diamond Ge."], "values": {"formation_energy_eV_per_atom": -0.242, "energy_above_hull_meV_per_atom": 76, "cohesive_energy_eV_per_atom": 4.66, "band_gap_eV": 0.0, "states_at_fermi_level_per_eV_per_atom": 0.74, "unenhanced_sommerfeld_coefficient_mJ_per_K2_per_mol_of_atoms": 1.75, "density_g_per_cm3": 8.59, "volume_Å3_per_atom": 11.28, "magnetic_order": "none", "dimensions_of_bonding": 3, "is_polar": false, "nearest_neighbours_Å": {"Ni–Ge": 2.31, "Ni–Al": 2.43}, "neighbours": {"Ni1": "3 Ge (2 at 2.40 and 1 at 2.86 Å), 8 Ni at 2.44 to 2.61 Å and 1 Al at 2.50 Å", "Ni2": "3 Ge (1 at 2.31 and 2 at 2.45 Å), 1 Al at 2.43 Å and 8 Ni at 2.47 to 2.60 Å [cuboctahedron]", "Ni3": "3 Ge (1 at 2.43 and 2 at 2.47 Å), 7 Ni at 2.50 to 2.65 Å and 2 Al at 2.62 Å [cuboctahedron]", "Ni4": "1 Ge at 2.37 Å, 9 Ni at 2.44 to 2.65 Å and 2 Al at 2.51 Å [cuboctahedron]", "Al": "12 Ni at 2.43 to 2.62 Å [cuboctahedron]", "Ge": "10 Ni (9 at 2.31 to 2.47 and 1 at 2.86 Å)"}, "shortest_distances_of_other_pairs_Å": {"Ge–Ge": 3.02, "Al–Ge": 3.55, "Al–Al": 3.62}, "lowest_mixture_of_other_formulas": [{"formula": "Ni15AlGe4", "space_group": "P4/mmm", "share_of_atoms": 0.455, "formation_energy_eV_per_atom": -0.281, "structure_is_from": "Alexandria"}, {"formula": "Ni3Ge", "space_group": "Pm-3m", "share_of_atoms": 0.364, "formation_energy_eV_per_atom": -0.244, "structure_is_from": "the Materials Project"}, {"formula": "Ni5Al3", "space_group": "Cmmm", "share_of_atoms": 0.182, "formation_energy_eV_per_atom": -0.559, "structure_is_from": "the Materials Project"}], "energy_above_that_mixture_meV_per_atom": 76}, "structure": {"cell": {"a": 12.778, "b": 3.618, "c": 5.692, "beta": 109.43}, "sites": [["Ni", "4i", 0.0914, 0, 0.4628], ["Ni", "4i", 0.1757, 0, 0.9213], ["Ni", "4i", 0.3504, 0, 0.7847], ["Ni", "4i", 0.4631, 0, 0.2684], ["Al", "2a", 0, 0, 0], ["Ge", "4i", 0.289, 0, 0.333]], "relaxed_in": "r²SCAN", "before_relaxation": {"source": "a calculated one from the Alexandria database", "space_group": "C2/m", "cell": {"a": 12.924, "b": 3.662, "c": 5.75, "beta": 109.31}, "sites": [["Ni", "4i", 0.0917, 0, 0.4618], ["Ni", "4i", 0.1753, 0, 0.9214], ["Ni", "4i", 0.3503, 0, 0.7857], ["Ni", "4i", 0.4633, 0, 0.2684], ["Al", "2a", 0, 0, 0], ["Ge", "4i", 0.289, 0, 0.3332]]}}, "notes_on_the_results": {"notes": ["Another structure of this formula, one from Alexandria in space group Immm, lies 28 meV per atom below the crystal. That structure has a formation energy of −0.270 eV per atom and 11.5 Å³ per atom, and is listed with 11 atoms in its primitive cell. On its own mesh of k-points, that structure's gap is zero in r²SCAN.", "No lower state came from starting with parallel or opposed spins."]}, "run_times": {"relaxation_and_ground_state": ["The learned potential PET-OMat, first guess at the structure, which DFT may not use (11 atoms): 8 s on 4 vCPUs (Intel Xeon).", "r²SCAN single point, 3 runs (11 atoms): from 23 s (288 k-points, light settings) to 37 s (80 k-points, spin-polarised) on 4 vCPUs (Intel Xeon), summing to 93 s.", "r²SCAN single point, 18 runs: from 6 s (11 atoms, 270 k-points, spin-polarised, light settings) to 62 s (22 atoms, 135 k-points, spin-polarised, light settings) on 16 vCPUs, summing to 6.4 min.", "r²SCAN relaxation (11 atoms, 320 k-points, 6 steps): 17 s on 16 vCPUs (Intel Xeon).", "r²SCAN single point with band energies (11 atoms, 384 k-points, bands at 499 k-points): 33 s on 16 vCPUs (Intel Xeon).", "Together these used 2.0 vCPU-hours."]}}